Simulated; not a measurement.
{"formula": "Ba5CaTe6", "space_group": "C2/m", "property": "band gap under pressure", "method": {"name": "r²SCAN+rVV10, from cells of slightly less and more volume with the shape and atoms relaxed, at 0 K", "program": "dft", "known_error": "In our tests of r²SCAN on nine mostly stiff crystals without moments, the gap's dE/d ln V was on average 1.0 eV from the measured one and its dE/dP 7 meV per GPa, though a soft crystal's error per GPa can be many times that."}, "notes": ["The slopes leave out spin–orbit coupling, which can change them.", "The remaining notes are on the crystal's structure and ground state.", "The gap in r²SCAN+rVV10 is typically 20 to 30% too narrow, by our tests.", "With spin–orbit coupling a gap in r²SCAN+rVV10 is usually too narrow, so it needn't be nearer the real one than the gap without."], "structure": {"cell": {"a": 8.469, "b": 14.666, "c": 8.464, "beta": 109.54}, "sites": [["Ba", "2a", 0, 0, 0], ["Ba", "4g", 0, 0.3306, 0], ["Ba", "4h", 0, 0.1658, 0.5], ["Ca", "2d", 0, 0.5, 0.5], ["Te", "4i", 0.2625, 0, 0.7427], ["Te", "8j", 0.2396, 0.3404, 0.7407]], "relaxed_in": "r²SCAN+rVV10", "starting_structure": "a calculated one from the Alexandria database"}, "values": {"gap_slope_with_pressure_meV_per_GPa": -65.0, "gap_slope_with_log_volume_eV": 2.17, "least_direct_gap_slope_with_log_volume_eV": 1.69, "hydrostatic_bulk_modulus_GPa": 33.3}, "ground_state": {"method": "r²SCAN+rVV10", "program": "dft", "energy_above_hull_meV_per_atom": 24, "band_gap_eV": 1.88, "band_gap_with_spin_orbit_eV": 1.62, "magnetic_order": "none"}, "notes_on_the_results": {"notes": ["With 2% less and more volume (steps of 0.02 in ln V), and the shape and atoms relaxed, the pressure changes by +0.70 and −0.64 GPa, which is a bulk modulus of 33.3 GPa. Each 1% of volume changes a by 0.33%, b by 0.34% and c by 0.33%, and the angles too.", "The r²SCAN+rVV10 gap changes by −44 meV when squeezed and by +42 meV when stretched, so dE/d ln V is 2.17 eV and dE/dP is −65.0 meV per GPa.", "The least direct gap changes by −35 meV when squeezed and by +33 meV when stretched, so its dE/d ln V is 1.69 eV and its dE/dP is −50.8 meV per GPa."]}, "run_times": {"this_property": ["r²SCAN+rVV10 relaxation in a fixed cell, 7 runs (12 atoms, 100 k-points): from 16 s (1 step) to 27 s (3 steps) on 16 vCPUs (AMD EPYC), summing to 2.4 min.", "r²SCAN+rVV10 single point with band energies, 3 runs (12 atoms, 3×3×3 k-mesh, bands at 32 k-points): 9 to 14 s each on 16 vCPUs (AMD EPYC), summing to 33 s.", "Together these used 47 vCPU-minutes."]}}